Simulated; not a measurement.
{"formula": "CuIn5Se4S4", "space_group": "P-42m", "property": "dielectric response", "method": {"name": "r²SCAN perturbation theory for the field, and r²SCAN+rVV10 finite displacements for the vibrations, at 0 K", "program": "dft", "known_error": "In our tests against measurements, in r²SCAN, electronic permittivities over 5, in transition metals' compounds, were typically 16% too high (12 crystals), and static ones under 20 in those compounds were 13% off (10, mostly measured at room temperature)."}, "notes": ["In our tests on crystals that have gaps under 1.5 eV and no Pb or Bi, the electronic permittivity was up to 40% off.", "Our six compounds of Cu had electronic permittivities 15 to 38% too high.", "The indices and the reflectance, at normal incidence, hold well below the gap and above the vibrations, and the polarisability is by Clausius and Mossotti's relation. A single permittivity is a mean over directions, and the single index and the reflectance follow from the mean electronic permittivity. The principal indices are listed lowest first, and the birefringence is their spread.", "Tensors have x along a and y in the plane of a and b, and a Born tensor is that of the atom at its site's listed position, with a row for each direction of the field. An element's sites are numbered in the structure's order.", "The listed frequencies are harmonic, at Γ and transverse, with each degenerate set given once. Stability away from Γ wasn't calculated.", "The static permittivity is for a cell that keeps its shape, so it leaves out any part from a piezoelectric strain.", "The remaining notes are on the crystal's structure and ground state.", "r²SCAN+rVV10 puts Cu's and Ag's filled d levels too high, so such a compound's gap is typically 0.6 to 1.1 eV too narrow, and can close."], "caution": "Some of these results are doubtful; see the notes after them.", "values": {"static_permittivity": 11.6, "electronic_permittivity": 7.44, "ionic_permittivity": 4.15, "refractive_index": 2.73, "principal_refractive_indices": [2.704, 2.704, 2.774], "birefringence": 0.07, "reflectance_below_the_gap": 0.215, "electronic_polarisability_Å3_per_formula_unit": 58.8, "static_permittivity_tensor": [[12.0, 0, 0], [0, 12.0, 0], [0, 0, 10.8]], "electronic_permittivity_tensor": [[7.31, 0, 0], [0, 7.31, 0], [0, 0, 7.69]], "born_charges_e": [{"site": "Cu", "mean": 0.85, "tensor": [[0.85, 0, 0], [0, 0.85, 0], [0, 0, 0.84]]}, {"site": "In1", "mean": 2.84, "tensor": [[2.61, 0, 0], [0, 2.61, 0], [0, 0, 3.29]]}, {"site": "In2", "mean": 2.9, "tensor": [[2.93, -0.45, 0], [0.53, 3.11, 0], [0, 0, 2.65]]}, {"site": "Se", "mean": -2.06, "tensor": [[-2.01, 0.53, -0.43], [0.53, -2.01, -0.43], [-0.37, -0.37, -2.17]]}, {"site": "S", "mean": -1.75, "tensor": [[-1.87, 0.9, 0.07], [0.9, -1.87, 0.07], [-0.09, -0.09, -1.52]]}], "infrared_active_frequencies_cm-1": [43, 55, 65, 73, 79, 95, 106, 162, 169, 183, 202, 206, 210, 212, 280, 295, 332], "permittivity_that_each_adds": [0.63, 0.0, 0.35, 0.04, 0.13, 0.29, 0.01, 0.02, 1.12, 0.06, 0.03, 0.41, 0.29, 0.02, 0.24, 0.09, 0.42], "other_optical_frequencies_cm-1": [55, 69, 76, 153, 183, 194, 202, 221, 317, 338, 359], "highest_polar_longitudinal_frequency_cm-1": 349}, "structure": {"cell": {"a": 5.673, "c": 11.212}, "sites": [["Cu", "1a", 0, 0, 0], ["In", "1b", 0.5, 0.5, 0.5], ["In", "4m", 0, 0.5, 0.2256], ["Se", "4n", 0.2243, 0.2243, 0.3782], ["S", "4n", 0.2512, 0.2512, 0.8993]], "relaxed_in": "r²SCAN+rVV10", "starting_structure": "a calculated one, made by putting other elements into a structure from the Materials Project or the Crystallography Open Database and relaxing it with the learned potential PET-OMat"}, "ground_state": {"method": "r²SCAN+rVV10", "program": "dft", "energy_above_hull_meV_per_atom": 32, "magnetic_order": "none"}, "notes_on_the_results": {"notes": ["The least direct gap is only 0.60 eV in r²SCAN+rVV10, whose gaps are usually too narrow, so the electronic permittivity and the figures that grow with it may be too large. In our tests r²SCAN's ε∞ was 7% above measurement in GaAs, but 29% in Cu₂O, whose band edge has d states.", "Of the 4.15 that the ions add to the mean permittivity, 1.12 comes from the vibration at 169 cm⁻¹ (kinetic energy 60% Se and 29% In), 0.63 from that at 43 cm⁻¹ (62% In, 17% Se and 11% S) and 0.42 from that at 332 cm⁻¹ (83% S and 17% In). The polar vibrations' mean frequency, weighted by what each adds and taken over inverse squares, is 87 cm⁻¹.", "The lowest optical vibration's kinetic energy is 62% In, 17% Se and 11% S, and the highest one's 93% S."]}, "run_times": {"this_property": ["r²SCAN+rVV10 finite-difference Γ-point phonons with their ground state (14 atoms, 100 k-points): 3.2 min on 16 vCPUs (Intel Xeon).", "r²SCAN DFPT permittivity and Born charges with their ground state (14 atoms, 100 k-points, further k-points of its own for the field's response): 66 s on 16 vCPUs (AMD EPYC).", "Together these used 69 vCPU-minutes."]}}